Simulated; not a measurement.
{"formula": "Ba2ZnNpS5", "space_group": "Cmc2_1", "property": "relaxed structure and formation energy", "method": {"name": "r²SCAN+rVV10", "program": "dft", "known_error": "On compounds of Pa to Cm in our tests, with or without rVV10, it missed over 50 measured formation enthalpies by 0.07 to 0.08 eV per atom and 147 volumes by 2.2% on average."}, "notes": ["A learned potential took the relaxation's first steps, and DFT finished it. No distortion of lower symmetry was looked for, except any that an order of spins or orbitals brings, so the crystal may be unstable against one.", "The values with spin–orbit coupling rest on a further run, with no atom moved and the spins started along c. All the others leave it out. With Pa to Cm we haven't tested the coupling's effect on the formation energy against measurement, and it can differ much between functionals and between programs.", "The hull is built from a list of measured and predicted phases of these elements, in the same method. Most of those were relaxed by a learned potential and then loosely by DFT, which in a few left the potential's cell as it was.", "In our tests the cohesive energies of Th to Cm missed by up to 1 eV per atom.", "A label such as Ba1 counts that element's sites, in the structure's order.", "The formation energy is relative to bcc Ba, hcp Zn, α-Np and orthorhombic S₈.", "Our list of phases has no other structure of this formula, so none was compared.", "A partly filled 5f shell has several states in r²SCAN, and a calculation can end in one that is up to 0.1 eV per atom above the lowest, with another gap and another ranking of the magnetic orders.", "The moments on neptunium are the spins alone, without the orbital moment, which opposes the spin and is usually as large or larger. The real moments on neptunium, and their order, may be quite different, or they may vanish.", "Neptunium has no stable isotope, so this crystal is radioactive.", "With spin–orbit coupling a gap in r²SCAN+rVV10 is usually too narrow, so it needn't be nearer the real one than the gap without.", "r²SCAN+rVV10 can choose the wrong magnetic order, or give one to a crystal that really has none."], "caution": "Some of these results are doubtful; see the notes after them.", "values": {"formation_energy_eV_per_atom": -1.964, "energy_above_hull_meV_per_atom": 3, "cohesive_energy_eV_per_atom": 4.9, "band_gap_eV": 1.19, "gap_is_direct": true, "least_direct_gap_eV": 1.19, "density_g_per_cm3": 5.25, "volume_Å3_per_atom": 25.9, "magnetic_order": "antiferromagnetic", "kind_of_order_is_decided_in_this_method": false, "net_moment_μB_per_formula_unit": 0.0, "formation_energy_with_spin_orbit_eV_per_atom": -1.961, "band_gap_with_spin_orbit_eV": 1.07, "dimensions_of_bonding": 3, "is_polar": true, "nearest_neighbours_Å": {"Zn–S": 2.25, "Np–S": 2.61, "Ba–S": 3.06}, "neighbours": {"Ba1": "8 S at 3.09 to 3.50 Å", "Ba2": "7 S at 3.06 to 3.38 Å [2 more S at 3.99 to 4.04 Å]", "Zn": "4 S (1 at 2.25, 2 at 2.39 and 1 at 2.50 Å) [ZnS₄, with angles of 99, 101, 116 and 118°]", "Np": "6 S at 2.61 to 2.76 Å [NpS₆ octahedron, angles 83 to 98°]", "S1": "2 Zn at 2.39 Å (118° apart), 1 Np at 2.71 Å and 1 Ba at 3.50 Å", "S2": "2 Np at 2.72 Å (98° apart) and 3 Ba (1 at 3.25 and 2 at 3.27 Å)", "S3": "1 Zn at 2.50 Å, 2 Np at 2.76 Å and 3 Ba (1 at 3.38 and 2 at 3.44 Å)", "S4": "1 Np at 2.61 Å and 4 Ba at 3.17 Å", "S5": "1 Zn at 2.25 Å and 4 Ba (2 at 3.06 and 2 at 3.09 Å)"}, "shortest_distances_of_other_pairs_Å": {"Zn–Np": 3.49, "Ba–Zn": 3.89}, "lowest_mixture_of_other_formulas": [{"formula": "BaNpS3", "space_group": "Pnma", "share_of_atoms": 0.556, "formation_energy_eV_per_atom": -2.157, "structure_is_by_analogy": true}, {"formula": "Ba2ZnS3", "space_group": "Pnma", "share_of_atoms": 0.333, "formation_energy_eV_per_atom": -1.981, "structure_is_from": "the Materials Project"}, {"formula": "ZnS", "space_group": "F-43m", "share_of_atoms": 0.111, "formation_energy_eV_per_atom": -0.973, "structure_is_from": "the Materials Project"}], "energy_above_that_mixture_meV_per_atom": 3}, "structure": {"cell": {"a": 4.111, "b": 17.76, "c": 12.772}, "sites": [["Ba", "4a", 0, 0.112, 0], ["Ba", "4a", 0, 0.1248, 0.365], ["Zn", "4a", 0, 0.446, 0.2547], ["Np", "4a", 0, 0.2004, 0.6689], ["S", "4a", 0, 0.0482, 0.659], ["S", "4a", 0, 0.294, 0.0295], ["S", "4a", 0, 0.3111, 0.312], ["S", "4a", 0, 0.3473, 0.6799], ["S", "4a", 0, 0.5021, 0.4128]], "relaxed_in": "r²SCAN+rVV10", "before_relaxation": {"source": "a calculated one from the Alexandria database", "space_group": "Cmc2_1", "cell": {"a": 4.131, "b": 18.097, "c": 12.875}, "sites": [["Ba", "4a", 0, 0.113, 0], ["Ba", "4a", 0, 0.1241, 0.3677], ["Zn", "4a", 0, 0.4416, 0.2507], ["Np", "4a", 0, 0.2025, 0.6697], ["S", "4a", 0, 0.0538, 0.6537], ["S", "4a", 0, 0.2927, 0.033], ["S", "4a", 0, 0.309, 0.3098], ["S", "4a", 0, 0.3473, 0.6808], ["S", "4a", 0, 0.4995, 0.4079]]}}, "notes_on_the_results": {"notes": ["Through its 8 S, Ba1 shares faces with 2 Ba, edges with 4 Ba, 2 Zn and 3 Np, and corners with 4 Ba, 2 Zn and 3 Np. Through its 7 S, Ba2 shares faces with 2 Ba, edges with 4 Ba and 3 Np, and corners with 4 Ba, 3 Zn and 2 Np. Through its 4 S, Zn shares edges with 2 Ba and 2 Np, and corners with 5 Ba and 2 Zn (Zn–S–Zn 118°). Through its 6 S, Np shares edges with 6 Ba, 2 Zn and 2 Np, and corners with 5 Ba.", "The magnetic order is undecided, since the lowest states are too close to rank with confidence.", "Its gap is called direct or indirect in the zone of the magnetic cell, which is twice as large as the crystal's primitive cell and folds its bands. r²SCAN puts the filled 5f levels of neptunium too high and the empty ones too low, so the real gap may be much wider than r²SCAN's.", "Its band edges weren't searched for again with spin–orbit coupling, so its gap with that may be too wide."]}, "run_times": {"relaxation_and_ground_state": ["The learned potential PET-OMat, first guess at the structure, which DFT may not use (18 atoms): 11 s on 4 vCPUs (AMD EPYC).", "r²SCAN+rVV10 single point, 3 runs (18 atoms): from 50 s (24 k-points, light settings) to 6.1 min (20 k-points, spin-polarised) on 4 vCPUs (Intel Xeon), summing to 12 min.", "r²SCAN+rVV10 single point, 11 runs (spin-polarised): from 60 s (18 atoms, 48 k-points, light settings) to 17 min (72 atoms, 12 k-points, light settings) on 16 vCPUs, summing to 42 min.", "r²SCAN+rVV10 relaxation (18 atoms, 20 k-points, spin-polarised, 9 steps): 4.9 min on 16 vCPUs (Intel Xeon).", "r²SCAN+rVV10 single point with band energies, 3 runs (36 atoms, spin-polarised): from 3.6 min (8 k-points, bands at 13 k-points) to 9.4 min (60 k-points, bands at 24 k-points) on 16 vCPUs, summing to 18 min.", "r²SCAN+rVV10+SOC single point with band energies (36 atoms, 8 k-points, bands at 13 k-points): 29 min on 16 vCPUs (Intel Xeon).", "Together these used 26 vCPU-hours."]}}